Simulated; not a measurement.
{"material": "amorphous InTaO₄ on GaN", "family": "amorphous insulators on GaN and silicon carbide", "design": {"channel": "GaN", "host": "In", "guest": "Ta", "share": 0.5, "nitrogen": 0}, "what": "one cell of amorphous InTaO₄", "formula": "In18Ta18O72", "method": "Quenched from the melt with the learned potential PET-MAD, which also gave the vibrations, and relaxed with its cell in r²SCAN (our DFT code). The gap with vibrations is from one snapshot, so its difference from the gap at rest is noisy. A gap is at Γ. It passes over one filled level for every 20 anions, and up to as many empty ones that are spread over fewer than ten atoms. The optical permittivity is from r²SCAN in VASP.", "check_against_measurements": {"summary": "Barriers for holes were compared with 18 photoemission values from three groups, mostly of simple oxides on GaN. A change of insulator within one group's values was 0.63 eV off, against 1.03 eV for predicting no change, but among the metal oxides alone it was hardly better than predicting no change. Barriers for electrons failed the same check (1.6 eV off, no better than no change), and oxynitrides, the interface's own dipole and the other properties are unchecked.", "properties": {"barrier for holes": {"bar": "missed, with an error in a change of 0.63 eV, where 0.5 was allowed and predicting no change gives 1.03", "least_change_taken_as_resolved": "0.65 eV"}}, "failed": {"barrier for electrons": "an error in a change of 1.63 eV, against a bar of 0.50 and 1.60 for predicting no change"}}, "known_limit": "Against 12 measured cases on GaN and SiC, ten of this method's conduction edges were within about 0.8 eV, as often high as low. MgO's was about 3 eV too low, and that of an oxide of Al and Ti 1.5 eV too high. So a change in the barrier for electrons between insulators was no better than predicting none.", "caveats": ["By our own rule, a cell is partly crystallised if its cations' strongest Bragg peak is over half a perfect crystal's. Glassy ones have 0.15 to 0.4 of it, and some lie between.", "The hybrid's gaps of these glasses can miss those of real films by about 2 eV either way. Silica's is 9.9 eV against a measured 8.9 (Afanas'ev and Stesmans, 2000), and MgO's barriers on GaN are 2.3 eV for holes and 0.1 for electrons, against a measured 1.2 and 2.8 (Supardan and colleagues, 2019)."], "quench_ps": 14.1, "partly_crystallised": false, "density_g_cm3": 7.398, "optical_permittivity_zz": 4.178, "gap_ev": {"r2scan": 3.279, "hse06": 4.324, "dielectric_dependent_pbe0": 4.968, "dielectric_dependent_pbe0_with_vibrations": 4.755}, "cations": {"In": {"anions_around": 5.5, "median_bond_angstrom": 2.155}, "Ta": {"anions_around": 5.944, "median_bond_angstrom": 1.987}}, "largest_force_left_ev_angstrom": 0.048, "structure_from_learned_potential": {"lattice_angstrom": [[11.438, 0.0, 0.0], [0.0, 11.438, 0.0], [0.0, 0.0, 11.438]], "sites_fractional": [["O", 0.2164, 0.8635, 0.59], ["O", 0.7026, 0.0843, 0.603], ["In", 0.2557, 0.2633, 0.734], ["O", 0.4417, 0.1238, 0.1355], ["O", 0.0926, 0.7671, 0.0564], ["O", 0.0325, 0.3371, 0.3837], ["O", 0.7403, 0.7095, 0.3059], ["O", 0.0065, 0.3585, 0.1565], ["O", 0.3512, 0.7816, 0.9761], ["Ta", 0.0832, 0.7692, 0.234], ["O", 0.6375, 0.1119, 0.0216], ["Ta", 0.2325, 0.4726, 0.5243], ["O", 0.6376, 0.6313, 0.8899], ["O", 0.5173, 0.9542, 0.651], ["O", 0.1789, 0.9174, 0.1979], ["O", 0.8424, 0.2337, 0.4174], ["O", 0.9444, 0.8603, 0.254], ["O", 0.1688, 0.526, 0.387], ["Ta", 0.1115, 0.0008, 0.616], ["O", 0.6109, 0.1177, 0.376], ["O", 0.8186, 0.7221, 0.0651], ["O", 0.3473, 0.4366, 0.1896], ["Ta", 0.4769, 0.1629, 0.943], ["In", 0.3687, 0.6054, 0.3081], ["Ta", 0.2917, 0.8644, 0.4292], ["In", 0.0098, 0.0092, 0.1479], ["O", 0.8147, 0.4194, 0.2719], ["O", 0.3768, 0.7847, 0.3178], ["Ta", 0.5217, 0.7252, 0.9457], ["O", 0.2254, 0.6494, 0.1985], ["Ta", 0.8623, 0.7516, 0.6672], ["Ta", 0.5243, 0.4652, 0.126], ["Ta", 0.8986, 0.282, 0.2573], ["In", 0.4722, 0.3184, 0.4245], ["In", 0.0555, 0.5085, 0.7679], ["O", 0.0246, 0.1628, 0.5426], ["O", 0.2599, 0.3134, 0.5602], ["O", 0.3863, 0.4833, 0.4525], ["O", 0.5837, 0.7638, 0.0954], ["In", 0.6383, 0.2541, 0.6718], ["O", 0.1513, 0.4856, 0.0369], ["O", 0.1242, 0.3489, 0.821], ["Ta", 0.7653, 0.8529, 0.3716], ["In", 0.1789, 0.7401, 0.7106], ["O", 0.66, 0.4287, 0.7317], ["O", 0.0604, 0.4294, 0.6001], ["O", 0.1427, 0.6457, 0.86], ["In", 0.7414, 0.4859, 0.893], ["In", 0.9716, 0.9692, 0.871], ["O", 0.7923, 0.6079, 0.6926], ["In", 0.2525, 0.6319, 0.0148], ["O", 0.399, 0.9994, 0.43], ["O", 0.491, 0.1926, 0.5651], ["In", 0.6179, 0.1359, 0.2024], ["O", 0.3947, 0.2581, 0.8373], ["O", 0.1728, 0.0107, 0.4526], ["O", 0.4479, 0.5774, 0.0166], ["O", 0.9371, 0.9789, 0.6288], ["Ta", 0.357, 0.2654, 0.1727], ["Ta", 0.7239, 0.8579, 0.072], ["O", 0.4741, 0.3178, 0.0368], ["O", 0.3103, 0.2379, 0.3331], ["O", 0.1511, 0.777, 0.3854], ["O", 0.5875, 0.1442, 0.8104], ["O", 0.7951, 0.194, 0.1578], ["O", 0.5984, 0.6394, 0.5573], ["Ta", 0.6916, 0.5108, 0.5879], ["In", 0.9703, 0.6892, 0.9544], ["O", 0.7576, 0.3064, 0.9144], ["O", 0.702, 0.9346, 0.2182], ["O", 0.8412, 0.0061, 0.409], ["O", 0.6175, 0.3811, 0.5182], ["O", 0.9605, 0.1903, 0.9905], ["Ta", 0.9353, 0.351, 0.5234], ["O", 0.5324, 0.3145, 0.2488], ["In", 0.1451, 0.1793, 0.39], ["In", 0.259, 0.9314, 0.0289], ["O", 0.8364, 0.4803, 0.5061], ["In", 0.6668, 0.9821, 0.7742], ["O", 0.2432, 0.5768, 0.6474], ["In", 0.1165, 0.4917, 0.2165], ["O", 0.0104, 0.6724, 0.6652], ["O", 0.7017, 0.825, 0.6848], ["O", 0.1012, 0.9036, 0.7601], ["O", 0.6824, 0.4876, 0.0773], ["Ta", 0.5382, 0.042, 0.4995], ["O", 0.6266, 0.8852, 0.4593], ["O", 0.9196, 0.5258, 0.8946], ["Ta", 0.8006, 0.1664, 0.9738], ["O", 0.8499, 0.786, 0.504], ["O", 0.8206, 0.0702, 0.8328], ["O", 0.8404, 0.2657, 0.6339], ["O", 0.4763, 0.7483, 0.7731], ["O", 0.1005, 0.0091, 0.989], ["O", 0.0178, 0.1441, 0.2622], ["O", 0.6353, 0.8794, 0.9258], ["In", 0.0927, 0.3164, 0.9963], ["O", 0.8926, 0.8058, 0.8296], ["O", 0.5358, 0.559, 0.2553], ["In", 0.8029, 0.5823, 0.1999], ["O", 0.3826, 0.0337, 0.937], ["O", 0.986, 0.6247, 0.224], ["O", 0.1964, 0.1019, 0.7011], ["Ta", 0.8582, 0.1008, 0.536], ["O", 0.3995, 0.777, 0.5359], ["O", 0.8535, 0.9726, 0.0355], ["Ta", 0.5342, 0.785, 0.6269], ["O", 0.2274, 0.2318, 0.0853]]}, "structure_after_r2scan": {"lattice_angstrom": [[10.905, 0.029, 0.041], [0.029, 11.524, 0.348], [0.041, 0.348, 11.577]], "sites_fractional": [["O", 0.2367, 0.8627, 0.5931], ["O", 0.7044, 0.0805, 0.6067], ["In", 0.2476, 0.2718, 0.7264], ["O", 0.4263, 0.1212, 0.1405], ["O", 0.0783, 0.7801, 0.0593], ["O", 0.0299, 0.3399, 0.3721], ["O", 0.7311, 0.7025, 0.3307], ["O", 0.9706, 0.3678, 0.1583], ["O", 0.3426, 0.7709, 0.963], ["Ta", 0.0753, 0.7694, 0.2329], ["O", 0.6341, 0.0825, 0.0222], ["Ta", 0.2453, 0.4973, 0.5238], ["O", 0.643, 0.6345, 0.8782], ["O", 0.5083, 0.9523, 0.6479], ["O", 0.1645, 0.9255, 0.1922], ["O", 0.841, 0.2341, 0.4262], ["O", 0.9298, 0.8507, 0.2739], ["O", 0.1411, 0.5369, 0.4057], ["Ta", 0.13, 0.9955, 0.6233], ["O", 0.6177, 0.1238, 0.3707], ["O", 0.8104, 0.7171, 0.0754], ["O", 0.3346, 0.4387, 0.1485], ["Ta", 0.4731, 0.1573, 0.9432], ["In", 0.4015, 0.6517, 0.2947], ["Ta", 0.2899, 0.8723, 0.4227], ["In", 0.0216, 0.0425, 0.126], ["O", 0.778, 0.4149, 0.2843], ["O", 0.3854, 0.8268, 0.2963], ["Ta", 0.5223, 0.7267, 0.9319], ["O", 0.2312, 0.6534, 0.2037], ["Ta", 0.8746, 0.7418, 0.6781], ["Ta", 0.5268, 0.4529, 0.1206], ["Ta", 0.8658, 0.2804, 0.2578], ["In", 0.4595, 0.3316, 0.4284], ["In", 0.0737, 0.5203, 0.7599], ["O", 0.0347, 0.1672, 0.5422], ["O", 0.3046, 0.3433, 0.5626], ["O", 0.3888, 0.5167, 0.4275], ["O", 0.5672, 0.7627, 0.0877], ["In", 0.6414, 0.2539, 0.6724], ["O", 0.107, 0.5123, 0.0592], ["O", 0.1353, 0.3613, 0.8336], ["Ta", 0.7805, 0.8436, 0.3778], ["In", 0.2399, 0.7465, 0.7411], ["O", 0.6539, 0.4258, 0.7276], ["O", 0.0805, 0.4129, 0.608], ["O", 0.1618, 0.6366, 0.8706], ["In", 0.7403, 0.4795, 0.8832], ["In", 0.978, 0.9428, 0.8769], ["O", 0.8072, 0.5947, 0.6969], ["In", 0.2662, 0.6048, 0.0297], ["O", 0.3947, 0.0136, 0.4269], ["O", 0.4995, 0.195, 0.5616], ["In", 0.607, 0.0948, 0.2026], ["O", 0.3866, 0.2537, 0.8396], ["O", 0.1619, 0.0029, 0.4505], ["O", 0.4558, 0.5719, 0.0029], ["O", 0.9496, 0.9756, 0.6379], ["Ta", 0.3452, 0.2673, 0.169], ["Ta", 0.7176, 0.8546, 0.0732], ["O", 0.4834, 0.3065, 0.0363], ["O", 0.2976, 0.2495, 0.3309], ["O", 0.1562, 0.7776, 0.3806], ["O", 0.5908, 0.1396, 0.8133], ["O", 0.7695, 0.1956, 0.1544], ["O", 0.6083, 0.6449, 0.5616], ["Ta", 0.6979, 0.5103, 0.5854], ["In", 0.9823, 0.6559, 0.9762], ["O", 0.7494, 0.2965, 0.9048], ["O", 0.69, 0.9212, 0.2201], ["O", 0.8451, 0.0043, 0.4181], ["O", 0.6128, 0.3962, 0.5126], ["O", 0.9546, 0.1899, 0.0048], ["Ta", 0.949, 0.3473, 0.5246], ["O", 0.5109, 0.3284, 0.2521], ["In", 0.1329, 0.1712, 0.3776], ["In", 0.2534, 0.914, 0.0259], ["O", 0.8516, 0.4811, 0.5069], ["In", 0.6678, 0.9785, 0.7689], ["O", 0.256, 0.5845, 0.6527], ["In", 0.0957, 0.4866, 0.2424], ["O", 0.0347, 0.6827, 0.6704], ["O", 0.7044, 0.8203, 0.6886], ["O", 0.1301, 0.9, 0.77], ["O", 0.689, 0.4747, 0.0643], ["Ta", 0.5398, 0.0481, 0.497], ["O", 0.629, 0.8902, 0.468], ["O", 0.9297, 0.5043, 0.8952], ["Ta", 0.7923, 0.1552, 0.9671], ["O", 0.859, 0.7817, 0.5143], ["O", 0.8291, 0.0623, 0.835], ["O", 0.843, 0.2655, 0.6353], ["O", 0.4526, 0.7464, 0.7589], ["O", 0.1103, 0.0194, 0.9702], ["O", 0.9962, 0.1442, 0.2607], ["O", 0.6376, 0.8706, 0.9176], ["In", 0.0621, 0.3444, 0.9994], ["O", 0.9017, 0.7835, 0.8399], ["O", 0.5503, 0.5642, 0.2316], ["In", 0.7727, 0.5816, 0.213], ["O", 0.3853, 0.0237, 0.9441], ["O", 0.9726, 0.6279, 0.2312], ["O", 0.2227, 0.1076, 0.6816], ["Ta", 0.864, 0.0962, 0.5368], ["O", 0.4092, 0.7695, 0.5106], ["O", 0.8565, 0.9657, 0.0407], ["Ta", 0.5387, 0.7902, 0.6142], ["O", 0.1999, 0.244, 0.0945]]}, "run_times": ["r²SCAN and HSE06 on the channel's crystal in our DFT code (4 atoms): 11 s on 16 vCPUs (Intel Xeon).", "melt, quench and vibrations of the glass with PET-MAD, 6 runs (108 atoms): 1,815 to 2,124 s each on 4 vCPUs (AMD EPYC).", "r²SCAN relaxation of the glass in our DFT code, 6 runs (108 atoms): 241 to 476 s each on 16 vCPUs (AMD EPYC).", "levels of the glass in our DFT code, once with HSE06 and twice with dielectric-dependent PBE0, 6 runs (108 atoms): 308 to 527 s each on 16 vCPUs (AMD EPYC, Intel Xeon).", "melt and quench of the insulator on the channel with PET-MAD, 10 runs (285 atoms): 1,039 to 3,995 s each on 16 vCPUs (AMD EPYC).", "r²SCAN relaxation of the stack in our DFT code, 10 runs (375 atoms): 354 to 911 s each on 16 vCPUs (AMD EPYC, Intel Xeon)."]}